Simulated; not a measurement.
{"formula": "Rb2U2SnTe6", "space_group": "C2/m", "property": "refractive index and optical absorption", "method": {"name": "r²SCAN+rVV10 by independent particles, moved to HSE06's gap, without excitons, local fields, phonons or spin–orbit coupling", "program": "dft", "known_error": "We have no test on magnets, and in our tests on 54 other crystals with direct gaps over 1.2 eV, it missed the refractive index measured below the gap by 3% on average."}, "notes": ["Spin–orbit coupling, which is left out, splits a partly filled f shell, and may change the gap and this spectrum markedly.", "The onsets share the error of HSE06's gap. We have no test on such magnets, and in our tests on four magnetic dioxides of actinides HSE06 missed the measured gap by 0.3 eV on average.", "The remaining notes are on the crystal's structure and ground state.", "A partly filled 5f shell has several states in r²SCAN, and a calculation can end in one that is up to 0.1 eV per atom above the lowest, with another gap and another ranking of the magnetic orders.", "The ground state's moments on uranium are the spins alone, without the orbital moments that spin–orbit coupling brings. The real moments on uranium, and their order, may be quite different, or they may vanish.", "r²SCAN+rVV10 can choose the wrong magnetic order, or give one to a crystal that really has none."], "caution": "Some of these results are doubtful; see the notes after them.", "structure": {"cell": {"a": 7.754, "b": 13.522, "c": 8.876, "beta": 106.3}, "sites": [["Rb", "4g", 0, 0.1619, 0], ["U", "4h", 0, 0.3326, 0.5], ["Sn", "2c", 0, 0, 0.5], ["Te", "4i", 0.2836, 0, 0.2977], ["Te", "8j", 0.2379, 0.1707, 0.7002]], "relaxed_in": "r²SCAN+rVV10", "starting_structure": "a calculated one from the Alexandria database"}, "values": {"refractive_index_at_long_wavelengths": 2.89, "electronic_permittivity": 8.5, "refractive_index_at_589_nm": 1.78, "refractive_index_at_589_nm_by_polarisation": {"along a": 0.63, "along b": 2.2, "perpendicular to the ab plane": 2.5}, "birefringence_at_long_wavelengths": 0.984, "birefringence_at_589_nm": 1.86, "abbe_number": null, "onset_of_direct_absorption_at_1_per_μm_eV": 1.42, "onset_above_band_gap_eV": 0.0, "onset_of_direct_absorption_at_10_per_μm_eV": 1.42, "direct_absorption_at_589_nm_per_μm": 23, "efficiency_of_an_ideal_solar_cell_0.5_μm_thick_by_direct_absorption_percent": 32.6}, "ground_state": {"method": "r²SCAN+rVV10", "program": "dft", "energy_above_hull_meV_per_atom": 25, "magnetic_order": "antiferromagnetic", "kind_of_order_is_decided_in_this_method": false}, "notes_on_the_results": {"notes": ["Every transition is moved up by 1.00 eV, which makes the least direct gap 1.42 eV, as in HSE06. That is also its band gap.", "The transition across r²SCAN+rVV10's least direct gap is weak: its Kane energy 2|p|²/m is 0.16 eV, as a mean over polarisations. That is summed over the 2 transitions within about 0.03 eV of the lowest. The first transition at that point whose mean Kane energy is 1 eV or more lies 2.45 eV higher. But absorption is strong just above that gap, so the transition across the least direct gap doesn't describe the edge.", "Some polarisation reaches 1 per μm at 1.42 eV, and at 2.05 eV all of them do, a spread of 0.62 eV. The first polarisation lies along a and the last nearly perpendicular to the ab plane, 88° apart.", "Up to 8 eV, the mean ε₂, smoothed by 0.1 eV, has peaks of 12 at 1.5 eV, 10 at 4.7 eV and 9.6 at 5.4 eV.", "Light of 589 nm lies above the direct gap, so the index there is the real part of a complex one, which we haven't tested and which can change fast with the wavelength. The mean index rises by 0.2028 from 656 to 486 nm, for an Abbe number of 3.6, which doesn't count, since the crystal absorbs at or near those wavelengths.", "The mean indices, the absorption, its onsets and the efficiency are from n and k averaged over the three principal polarisations, whose permittivities are the eigenvalues of the complex tensor. The electronic permittivity is the mean of those eigenvalues in the static limit, and so needn't be the mean index squared. At 589 nm the three polarisations have indices of 0.64, 2.20 and 2.49, and coefficients 4πk/λ of 48, 19 and 0.99 per μm. The onsets that are given for single polarisations are for linear ones, which needn't be these. Where the polarisations differ much, a real film or powder can be far from their mean, depending on its grains' size and orientation. For the first polarisation, ε₁ is negative, and a flat face would reflect 67% of the light, so the coefficient says how fast light dies away inside the crystal, and not how much of a beam is absorbed. Strong transitions at lower photon energies push at least one polarisation's ε₁ near or below zero there. Local fields and those transitions' lifetimes would move and weaken that resonance, so the values at this wavelength are only rough.", "Sunlight (AM1.5G) offers 32.2 mA/cm² above the band gap of 1.42 eV, of which a film 500 nm thick on a mirror, with no reflection at its front, absorbs 31.6. With only the radiative loss of a perfect absorber with that gap, a film's efficiency would be 32.6%. That is as uncertain as the absorption near the edge.", "The shift exceeds the gap that it corrects, so the strength of the absorption near the edge is uncertain. Where that absorption is strong, the index is uncertain too, even at long wavelengths. In a magnet one shift for all transitions is crude, and those within an ion's own shell, which colour many such crystals, are missing. With uranium, spin–orbit coupling could lower the edge by anything from almost nothing to about 1.2 eV, and no value from this spectrum is corrected for that. If p, d or f levels of uranium and Te form a band edge, spin–orbit coupling mixes them, which can brighten a weak or forbidden transition, though not one that parity forbids, and can shrink the spread between polarisations. r²SCAN+rVV10 misplaces the f levels of uranium, so the transitions from or to them are unreliable.", "The remaining notes are on the crystal's structure and ground state.", "The ground state's band edges weren't searched for again with spin–orbit coupling, so its gap with that may be too wide.", "In r²SCAN+rVV10, a gap as narrow as this crystal's is often half the real one, or less."]}, "run_times": {"this_property": ["HSE06 single point with band energies, 2 runs (22 atoms, 9 k-points, bands at 11 k-points, spin-polarised): 27 to 60 min each on 32 vCPUs (Intel Xeon).", "PBEsol+U single point, 2 runs (22 atoms, 4 k-points, spin-polarised): 45 to 76 s each on 4 vCPUs (Intel Xeon).", "PBEsol+U search for the lowest filling of the orbitals (22 atoms, 4 k-points, spin-polarised, light settings): 25 min on 4 vCPUs (Intel Xeon).", "r²SCAN+rVV10 single point with independent-particle optics, 2 runs (22 atoms, 72 k-points, spin-polarised): 3.5 min (1 k-point for the optics, 79 empty bands) and 1.9 h (196 empty bands, k·p interpolation between the k-points) on 16 vCPUs (Intel Xeon).", "Together these used 80 vCPU-hours."]}}